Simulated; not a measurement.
{"formula": "Sc2Fe", "space_group": "P-1", "property": "altermagnetism and spin splitting", "method": {"name": "r²SCAN", "program": "dft", "known_error": "Its classing of a given order agreed with a second analysis for all 137 antiferromagnets in our tests, so it is as sure as the calculated order and structure."}, "notes": ["These values belong to the calculated collinear order, which may well not be the real one, and another order would have others.", "The remaining notes are on the crystal's structure and ground state.", "r²SCAN puts the magnetic metals Cr, Fe and Co too low in energy beside many of their compounds, so one that has been made can seem unstable, most of all where that element is among its competing phases.", "r²SCAN can give a metal moments that are too large, or that the real one lacks, and can choose the wrong order."], "caution": "The crystal's structure or ground state is in some doubt; see the notes after the results.", "structure": {"cell": {"a": 5.344, "b": 5.388, "c": 5.431, "alpha": 118.35, "beta": 107.43, "gamma": 102.24}, "sites": [["Sc", "2i", 0.0048, 0.3294, 0.1727], ["Sc", "2i", 0.3468, 0.1837, 0.665], ["Fe", "2i", 0.496, 0.7818, 0.7824]], "relaxed_in": "r²SCAN", "starting_structure": "a calculated one from the Alexandria database"}, "values": {"is_altermagnet": false, "largest_spin_moment_within_a_sphere_μB": 2.31}, "ground_state": {"method": "r²SCAN", "program": "dft", "energy_above_hull_meV_per_atom": 108, "magnetic_order": "antiferromagnetic", "kind_of_order_is_decided_in_this_method": false}, "notes_on_the_results": {"notes": ["In the calculated order, spins are parallel out to 2.39 Å, and opposed in all of the Fe–Fe pairs at 3.15 Å. The real crystal's pattern can be another.", "It isn't an altermagnet, since a translation takes one spin's atoms to the other's, which makes the two spins' bands the same at every k-point. None of the orders that were searched is one.", "The remaining notes are on the crystal's structure and ground state.", "The crystal's relaxation began in space group I4/mcm with 6 atoms in the primitive cell, and didn't keep that symmetry.", "The magnetic order is undecided, since the lowest states are too close to rank with confidence.", "Against the structure on which the magnetic orders were first compared, the lowest one's relaxation strains the crystal by up to 3.4% and shifts atoms by up to 0.19 Å."]}}